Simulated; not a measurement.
{"formula": "Y2ScPd9", "space_group": "P4/mmm", "property": "electric field gradients and quadrupole couplings", "method": {"name": "r²SCAN", "program": "our DFT code", "known_error": "In our tests on 74 crystals, 83 quadrupole couplings of various elements lay typically 10% from the measured ones, and within 25% four times in five, though small ones can be far off."}, "notes": ["The gradients are for atoms at rest. Vzz is the tensor's principal value of largest size. A coupling is the size of eQVzz/h, for the isotope's tabulated quadrupole moment Q (Stone, IAEA, INDC(NDS)-0833, 2021). A site's number counts its element's sites in the structure's order.", "At Pd1, Pd2, Pd3 and Pd4, a coarser mesh of k-points may change the gradient by up to a quarter, or by 0.04 × 10²¹ V/m² where it is small."], "caution": "Some of these results are doubtful; see the notes after them.", "values": {"sites": {"Y": {"Vzz_1e21_V_per_m2": 0.0}, "Sc": {"Vzz_1e21_V_per_m2": -0.13, "asymmetry": 0.0, "Vzz_axis": "along c", "isotope": "45Sc", "quadrupole_coupling_size_MHz": 0.708, "highest_NQR_line_MHz": 0.152}, "Pd1": {"Vzz_1e21_V_per_m2": -7.26, "asymmetry": 0.0, "isotope": "105Pd", "quadrupole_coupling_size_MHz": 116, "highest_NQR_line_MHz": 34.7}, "Pd2": {"Vzz_1e21_V_per_m2": -10.2, "asymmetry": 0.12, "isotope": "105Pd", "quadrupole_coupling_size_MHz": 163, "highest_NQR_line_MHz": 48.7}, "Pd3": {"Vzz_1e21_V_per_m2": -10.8, "asymmetry": 0.0, "isotope": "105Pd", "quadrupole_coupling_size_MHz": 173, "highest_NQR_line_MHz": 51.8}, "Pd4": {"Vzz_1e21_V_per_m2": -9.64, "asymmetry": 0.08, "isotope": "105Pd", "quadrupole_coupling_size_MHz": 154, "highest_NQR_line_MHz": 46.1}}}, "structure": {"cell": {"a": 4.064, "c": 12.122}, "sites": [["Y", "2g", 0, 0, 0.3294], ["Sc", "1a", 0, 0, 0], ["Pd", "1c", 0.5, 0.5, 0], ["Pd", "2e", 0, 0.5, 0.5], ["Pd", "2h", 0.5, 0.5, 0.33], ["Pd", "4i", 0, 0.5, 0.1584]], "relaxed_in": "r²SCAN", "starting_structure": "a calculated one from the Alexandria database"}, "ground_state": {"method": "r²SCAN", "program": "our DFT code", "energy_above_hull_meV_per_atom": 4, "magnetic_order": "none"}, "notes_on_the_results": {"notes": ["At Sc, a coarser mesh of k-points changes the gradient by 29%.", "At Y, Vzz is under 0.005 in size, and is counted as zero.", "The gradient at Pd1, Pd2, Pd3 and Pd4 is what is left of large parts that cancel. In our repeats of gradients over 0.3 × 10²¹ V/m² that passed our other checks, our DFT code's and VASP's sizes differed by over a quarter at 3 of 36 sites of Pd and 12 of 55 of Pt."]}, "run_times": {"this_property": ["Our DFT code, r²SCAN single point with electric field gradients (12 atoms, 968 k-points): 14 s on 16 vCPUs (AMD EPYC).", "Our DFT code, r²SCAN single point with electric field gradients (12 atoms, 432 k-points): 27 s on 4 vCPUs (AMD EPYC).", "Together these used 5.5 vCPU-minutes."]}}